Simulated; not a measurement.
{"formula": "Sb3Te2S2", "space_group": "C2/m", "property": "relaxed structure and formation energy", "method": {"name": "r²SCAN+rVV10", "program": "dft", "known_error": "On compounds with a large volume per atom in our tests, it missed measured formation enthalpies by 0.06 eV per atom and volumes by 1.7% on average. Its competing phases and elements may have used any of our builds. Put on one zero, their energies agreed within 0.13 meV per atom in nine of ten, but about one magnetic run in fifty ended in another state."}, "notes": ["A learned potential took the relaxation's first steps, and DFT finished it. No distortion of lower symmetry was looked for, except any that an order of spins or orbitals brings, so the crystal may be unstable against one.", "The values with spin–orbit coupling rest on a further run, with no atom moved. All the others leave it out.", "The hull is built from a list of measured and predicted phases of these elements, in the same method. Most of those were relaxed by a learned potential and then loosely by DFT, which in a few left the potential's cell as it was.", "The states at the Fermi level are averaged over about 0.1 eV.", "A label such as Sb1 counts that element's sites, in the structure's order.", "The formation energy is relative to rhombohedral Sb, trigonal Te and orthorhombic S₈.", "Our list of phases has no other structure of this formula, so none was compared."], "values": {"formation_energy_eV_per_atom": -0.094, "energy_above_hull_meV_per_atom": 119, "cohesive_energy_eV_per_atom": 2.89, "band_gap_eV": 0.0, "states_at_fermi_level_per_eV_per_atom": 0.24, "unenhanced_sommerfeld_coefficient_mJ_per_K2_per_mol_of_atoms": 0.57, "density_g_per_cm3": 5.52, "volume_Å3_per_atom": 29.42, "magnetic_order": "none", "formation_energy_with_spin_orbit_eV_per_atom": -0.087, "band_gap_with_spin_orbit_eV": 0.0, "states_at_fermi_level_with_spin_orbit_per_eV_per_atom": 0.25, "dimensions_of_bonding": 3, "is_polar": false, "nearest_neighbours_Å": {"Sb–S": 2.69, "Sb–Te": 3.02}, "neighbours": {"Sb1": "2 S at 2.69 Å (180° apart) and 4 Te at 3.10 Å [SbS₂Te₄ octahedron]", "Sb2": "3 S (2 at 2.73 and 1 at 2.79 Å) and 3 Te (1 at 3.02 and 2 at 3.18 Å) [SbS₃Te₃ octahedron, angles 82 to 108°]", "Te": "5 Sb (1 at 3.02, 2 at 3.10 and 2 at 3.18 Å)", "S": "4 Sb (1 at 2.69, 2 at 2.73 and 1 at 2.79 Å)"}, "lowest_mixture_of_other_formulas": [{"formula": "Sb2S3", "space_group": "Pnma", "share_of_atoms": 0.476, "formation_energy_eV_per_atom": -0.319, "structure_is_from": "the Materials Project"}, {"formula": "Sb8Te9", "space_group": "R-3m", "share_of_atoms": 0.405, "formation_energy_eV_per_atom": -0.115}, {"formula": "Sb2Te3", "space_group": "R-3m", "share_of_atoms": 0.119, "formation_energy_eV_per_atom": -0.128, "structure_is_from": "the Materials Project"}], "energy_above_that_mixture_meV_per_atom": 119}, "structure": {"cell": {"a": 14.147, "b": 4.415, "c": 6.873, "beta": 106.41}, "sites": [["Sb", "2a", 0, 0, 0], ["Sb", "4i", 0.2545, 0, 0.7504], ["Te", "4i", 0.3935, 0, 0.1741], ["S", "4i", 0.1521, 0, 0.3395]], "relaxed_in": "r²SCAN+rVV10", "before_relaxation": {"source": "a calculated one from the Alexandria database", "space_group": "C2/m", "cell": {"a": 14.337, "b": 4.439, "c": 7.301, "beta": 107.36}, "sites": [["Sb", "2a", 0, 0, 0], ["Sb", "4i", 0.2585, 0, 0.7484], ["Te", "4i", 0.3883, 0, 0.1506], ["S", "4i", 0.1533, 0, 0.3316]]}}, "notes_on_the_results": {"notes": ["Through its 4 Te and 2 S, Sb1 shares edges with 8 Sb, and corners with 6 Sb (Sb–S/Te–Sb 160 to 166°). Through its 3 Te and 3 S, Sb2 shares edges with 9 Sb, and corners with 3 Sb (Sb–S/Te–Sb 160 to 166°).", "No moments survive from a start with parallel spins."]}, "run_times": {"relaxation_and_ground_state": ["The learned potential PET-MAD, first guess at the structure, which DFT may not use (7 atoms): 12 s on 4 vCPUs (Intel Xeon).", "r²SCAN+rVV10 single point, 2 runs (7 atoms): 11 s (160 k-points, light settings) and 16 s (48 k-points, spin-polarised) on 4 vCPUs (AMD EPYC).", "r²SCAN+rVV10 single point, 2 runs (7 atoms): 8 s (432 k-points) and 8 s (160 k-points, spin-polarised, light settings) on 16 vCPUs (AMD EPYC).", "r²SCAN+rVV10 relaxation, 2 runs (7 atoms): 14 s (200 k-points, 8 steps) and 15 s (432 k-points, 5 steps) on 16 vCPUs (AMD EPYC).", "r²SCAN+rVV10 single point with band energies (7 atoms, 225 k-points, bands at 282 k-points): 13 s on 16 vCPUs (AMD EPYC).", "r²SCAN+rVV10 single point with density of states (7 atoms, 135 k-points, 1,080-point k-mesh for the density of states): 12 s on 16 vCPUs (Intel Xeon).", "r²SCAN+rVV10+SOC single point with density of states (7 atoms, 135 k-points, 1,080-point k-mesh for the density of states): 32 s on 16 vCPUs (AMD EPYC).", "Together these used 30 vCPU-minutes."]}}